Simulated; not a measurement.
{"material": "perovskite SrHfO₃ with 1 Ca for Hf and 1 O vacancy in 8 formula units, in the lowest arrangement found, stress-free", "wanted": "its permittivity, soft modes and gap, as a capacitor's dielectric", "series": ["perovskite SrMO₃ with 1 Ca for M and 1 O vacancy in 8 formula units, in the lowest arrangement found, stress-free: M changes", "perovskite SrHfO₃ with 1 M for Hf and 1 O vacancy in 8 formula units, in the lowest arrangement found, stress-free: M changes", "perovskite AHfO₃ with 1 Ca for Hf and 1 O vacancy in 8 formula units, in the lowest arrangement found, stress-free: A changes"], "method": "Plane-wave PAW DFT in VASP 6.6.1 (a patched build, r10), at 0 K and without spin, in a neutral periodic cell, Sr₈Hf₇CaO₂₃. It has a cutoff of 600 eV, mostly the GW potentials, a correction for Pulay stress, and 8 k-points, moved a quarter of a step off Γ. The learned potential PET-MAD relaxed all 3 distinct arrangements of the added and missing atoms. It then searched for distortions from 40 shaken starts, and PBEsol relaxed its lowest 3 minima and went on from the lowest. Each functional relaxed the atoms and the lattice itself, and went on downhill wherever a vibration at Γ was unstable, alone or with a strain, whose stiffness was taken from the learned potential. So only distortions with this cell's period were tried. Force constants are by central differences: along all 114 directions in PBEsol, and along the soft and polar ones (22 in r²SCAN+rVV10 and 23 in the LDA) in the others, with PBEsol's between the rest. Optical permittivities and Born charges are by perturbation theory, which VASP doesn't have for meta-GGAs. So each permittivity that is labelled r²SCAN+rVV10 has that functional's structure and forces, but PBEsol's optical part and Born charges on that structure. For fields of 1 MV/cm, the atoms are relaxed at fixed strain under the field's forces on their zero-field Born charges, with the symmetry that the field leaves. Gaps are on a finer mesh through Γ. A hybrid's is for the r²SCAN+rVV10 structure, as PBEsol's gap there plus the hybrid's change from it on a coarse mesh. The dielectric-dependent hybrid is PBE0 with its share of exact exchange set to 1 over PBEsol's mean optical permittivity there.", "definitions": "Permittivities are relative and at fixed strain, for one domain with classical ions at 0 K, and have no part from moving walls, hopping defects or carriers. a, b and c are the conventional axes of the ideal perovskite structure, as this cell deforms them. Where it shears them, values along a, b and c are along the three perpendicular directions that lie nearest to them. A mean is a third of the trace. A numerical range is for every force constant being 0.1 eV/Å² stiffer or softer, and a permittivity is given as over a value where a direction that carries a dipole is too flat to resolve. The permittivity between two fields is the change in electric displacement over the change in field, each applied to the relaxed cell. An axis's soft mode is the lowest transverse vibration that gives at least a tenth of the ions' permittivity along it, or else the one that gives most. Where several give about a tenth, a slight change in the forces can change which that is. A negative frequency is an imaginary one. A polar distortion is one that allows a polarisation which the ions on their ideal sites wouldn't, and may be only a dopant's off-centring. Shifts are from the nearest ideal sites, less the anions' mean shift. Their polarisation has no part from the electrons, and includes that of the atoms that move around a dopant or vacancy, which isn't ferroelectricity. Space groups hold within 0.012 Å, and coordinations are Hoppe's effective ones. A cell's framework is the bonds of the cations on Hf's sites, up to 1.3 times each one's mean length. The cell counts as its phase while it keeps most of the ideal framework's bonds, gains few others, and keeps roughly its shape, so it may be tilted, distorted, or rebuilt around a dopant.", "known_errors": ["Against measurements, where the first method is judged by marks that were set beforehand. In these checks alone, a cell with any polar distortion counts as having a 1/ε of 0, since none of the measured crystals is ferroelectric.", "1/ε of zirconates, hafnates, scandates and like perovskites at room temperature, in r²SCAN+rVV10, PBEsol and the LDA: 22 values are off by a mean 10%, 13% and 11%, or with signs −2.5%, −8% and −2.3% (mark 20%). That passes.", "1/ε between undoped oxides or their axes, in r²SCAN+rVV10, PBEsol and the LDA: 20 changes are off by 23%, 24% and 26% of their mean size (mark 50%); the sign is right in 20, 20 and 20 of 20 (mark 80%). That passes. Scored again afterwards, with each polar cell's own permittivity: 20 changes are off by 24%, 26% and 26% of their mean size; the sign is right in 20, 19 and 20 of 20.", "1/ε with doping or alloying, in rutile, perovskites and MgO, where Al in rutile has only a sign, in r²SCAN+rVV10, PBEsol and the LDA: 7 changes are off by 132%, 122% and 136% of their mean size (mark 50%); the sign is right in 8, 5 and 7 of 10 (mark 80%). That misses. Scored again afterwards, with each polar cell's own permittivity: 7 changes are off by 62%, 72% and 63% of their mean size; the sign is right in 8, 6 and 7 of 10.", "The permittivity in a field has no check against measurements for such oxides.", "Undoped oxides' soft modes at room temperature, in r²SCAN+rVV10, PBEsol and the LDA: 11 values are off by a mean 17%, 27% and 15%, or with signs −14%, −27% and −9% (mark 15%). That misses.", "Undoped oxides' lattice constants at room temperature, in r²SCAN+rVV10, PBEsol and the LDA: 12 values are off by a mean 0.2%, 0.3% and 1.2%, or with signs −0.2%, −0.3% and −1.2% (mark 0.5%). That passes.", "Undoped oxides' optical permittivity, which for the first method is PBEsol's on its structure, in r²SCAN+rVV10, PBEsol and the LDA: 7 values are off by a mean 15%, 16% and 15%, or with signs 15%, 16% and 15% (mark 10%). That misses.", "Undoped oxides' gaps, mostly optical ones, in HSE06, the dielectric-dependent hybrid, r²SCAN+rVV10, PBEsol and the LDA: 18 values are off by a mean 8%, 6%, 29%, 42% and 40%, or with signs −2.6%, 3.0%, −29%, −42% and −40% (mark 10%); 11 changes are off by 38%, 20%, 38%, 48% and 43% of their mean size (mark 50%); the sign is right in 10, 11, 10, 9 and 10 of 11 (mark 80%). That passes.", "A ferroelectric cell's permittivity is that of one frozen domain. So a dopant or strain that makes it more polar can lower it here, and yet raise it at room temperature, by bringing the Curie point nearer. No such permittivity has a check against measurements.", "A finer k-mesh moved a soft mode's force constant by up to 0.1 eV/Å² in rutile, anatase and SrTiO₃, which is about 3% of a permittivity of 100, and 30% of one of 1,000. Equivalent axes can differ by as much. Four cases were repeated whole on finer meshes, which moved their gaps by under 1%.", "In the first 63 repeats in Quantum ESPRESSO, with other potentials, PBEsol's 1/ε differed by a median 3%. Soft crystals differed more: KTaO₃'s permittivity was about 330 here and 2,500 there, and BaO's 109 and 75.", "A doped cell is one arrangement, and not an average over them. So the arrangement, and the cell's shape, can decide the sign of a change, and of a trend with the share.", "The learned potential slightly favours polar forms. Of the first 135 cells that were searched again from another seed, two ended lower, by 1 and 4 meV per formula unit. "], "doubts": ["Some of these results are doubtful; see the notes after them."], "static_permittivity_along_a_b_c": {"r²SCAN+rVV10": [28.7, 30.3, 26.2], "PBEsol": [33.1, 35.6, 28.0], "LDA": [30.8, 33.7, 25.9]}, "mean_static_permittivity": {"r²SCAN+rVV10": 28.4, "PBEsol": 32.2, "LDA": 30.1}, "principal_static_permittivities": {"r²SCAN+rVV10": [23.9, 27.7, 33.5], "PBEsol": [26.1, 30.3, 40.4], "LDA": [24.3, 28.1, 38.0]}, "optical_permittivity_along_a_b_c": {"PBEsol on the r²SCAN+rVV10 structure": [4.27, 4.33, 4.29], "PBEsol": [4.26, 4.33, 4.3], "LDA": [4.29, 4.35, 4.32]}, "along b (the most polarisable axis in PBEsol)": {"static_permittivity's_numerical_range": {"r²SCAN+rVV10": [28.2, 33.8], "PBEsol": [31.9, 44.1], "LDA": [30.1, 42.7]}, "permittivity_between_fields_of_±1_MV_per_cm": {"r²SCAN+rVV10": 30.2, "PBEsol": 35.0, "LDA": 33.4}, "polarisation_gained_in_each_field_uC_per_cm2": {"r²SCAN+rVV10": [2.59, 2.58], "PBEsol": [3.05, 2.98], "LDA": [2.98, 2.76]}, "energy_stored_in_each_field_J_per_cm3": {"r²SCAN+rVV10": [1.28, 1.3], "PBEsol": [1.51, 1.48], "LDA": [1.49, 1.36]}}, "soft_mode_along_a_b_c_per_cm": {"r²SCAN+rVV10": [73, 46, 206], "PBEsol": [53, 41, 194], "LDA": [52, 40, 199]}, "its_share_of_the_ions'_permittivity": {"r²SCAN+rVV10": [0.09, 0.15, 0.11], "PBEsol": [0.09, 0.27, 0.11], "LDA": [0.08, 0.28, 0.17]}, "the_cell's_lowest_and_highest_optical_vibration_per_cm": {"PBEsol": [41, 811]}, "gap_eV": {"r²SCAN+rVV10": 2.98, "PBEsol": 2.71, "LDA": 2.66, "HSE06": 4.16, "dielectric-dependent hybrid": 4.74}, "dielectric-dependent_hybrid's_share_of_exact_exchange": 0.233, "space_group": {"r²SCAN+rVV10": "P1, with a polar distortion", "PBEsol": "P1, with a polar distortion", "LDA": "P1, with a polar distortion"}, "a_b_c_A": {"r²SCAN+rVV10": [4.103, 4.079, 4.102], "PBEsol": [4.097, 4.079, 4.098], "LDA": [4.06, 4.042, 4.061]}, "angles_deg": {"r²SCAN+rVV10": [89.7, 90.1, 89.8], "PBEsol": [89.5, 90.1, 89.9], "LDA": [89.4, 90.1, 89.8]}, "volume_per_formula_unit_A3": {"r²SCAN+rVV10": 68.66, "PBEsol": 68.46, "LDA": 66.64}, "mean_polar_shift_of_Hf_along_a_b_c_A": {"r²SCAN+rVV10": [-0.008, 0.033, -0.007], "PBEsol": [-0.007, 0.033, -0.007], "LDA": [-0.008, 0.031, -0.007]}, "polarisation_of_the_ions'_shifts_by_formal_charges_uC_per_cm2": {"r²SCAN+rVV10": 4.9, "PBEsol": 4.7, "LDA": 4.7}, "mean_angle_at_the_anions_that_join_octahedra_deg": {"r²SCAN+rVV10": 156.4, "PBEsol": 155.4, "LDA": 154.6}, "what_explains_them_in_r²SCAN+rVV10": {"by_element": {"Sr": {"mean_bond_A": 2.668, "shortest_bond_A": 2.423, "coordination": 7.5, "largest_shift_A": 0.3, "mean_PBEsol_born_charge_along_a_b_c_e": [2.43, 2.61, 2.44]}, "Hf": {"mean_bond_A": 2.072, "shortest_bond_A": 1.882, "coordination": 5.8, "largest_shift_A": 0.19, "mean_PBEsol_born_charge_along_a_b_c_e": [5.48, 5.26, 5.49]}, "Ca": {"mean_bond_A": 2.198, "shortest_bond_A": 2.171, "coordination": 5.0, "largest_shift_A": 0.02, "mean_PBEsol_born_charge_along_a_b_c_e": [2.89, 2.13, 2.94]}, "O": {"largest_shift_A": 0.59, "mean_PBEsol_born_charge_along_a_b_c_e": [-2.64, -2.6, -2.65]}}, "framework's_bonds": {"ideal": 46, "lost": 0, "new": 0}, "cations_on_the_sites_beside_each_anion_vacancy": ["Ca Hf"], "valence_edge": {"over_the_mean_potential_at_the_oxygen_cores_eV": 121.96, "elements'_shares": {"O": 0.92, "Hf": 0.05}}, "conduction_edge": {"over_the_mean_potential_at_the_oxygen_cores_eV": 124.94, "elements'_shares": {"Hf": 0.31, "O": 0.28, "Sr": 0.26, "Ca": 0.15}}}, "changes": {"from": "perovskite SrHfO₃, stress-free", "1000 over the mean static permittivity": {"r²SCAN+rVV10": -1.1, "PBEsol": -2.3, "LDA": -2.8, "methods_agree_on_the_sign": "yes"}, "the permittivity between fields of ±1 MV/cm along the most polarisable axis": {"r²SCAN+rVV10": 2.1, "PBEsol": 3.6, "LDA": 4.2, "methods_agree_on_the_sign": "yes"}, "the gap, in eV": {"r²SCAN+rVV10": -1.8, "PBEsol": -1.47, "LDA": -1.48, "HSE06": -1.7, "dielectric-dependent hybrid": -1.65, "methods_agree_on_the_sign": "yes"}}, "r²SCAN+rVV10_structure": {"cell_A": [[8.207, 0.011, -0.006], [0.011, 8.159, 0.024], [-0.006, 0.024, 8.203]], "fractional_positions": {"Sr": "0.9879 0.9860 0.9960; 0.9902 0.9746 0.4741; 0.9955 0.5021 0.9909; 0.9994 0.4898 0.4814; 0.4998 0.0098 0.0160; 0.5124 0.0163 0.4985; 0.5030 0.5265 0.0181; 0.4998 0.5191 0.5205", "Hf": "0.2486 0.2456 0.2478; 0.2569 0.2692 0.7562; 0.2490 0.7502 0.2504; 0.7485 0.2527 0.2468; 0.7499 0.2477 0.7474; 0.7472 0.7473 0.2493; 0.7472 0.7534 0.7477", "Ca": "0.2508 0.7498 0.7524", "O": "0.2228 0.1917 0.9939; 0.9985 0.2229 0.2804; 0.2791 0.0002 0.2947; 0.2764 0.2734 0.5041; 0.0051 0.2793 0.7282; 0.2898 0.7998 0.0127; 0.9952 0.7817 0.2154; 0.2180 0.4956 0.2110; 0.1941 0.7215 0.4906; 0.9878 0.7402 0.8057; 0.2996 0.4918 0.7971; 0.7743 0.2159 0.9968; 0.4983 0.2721 0.2125; 0.7254 0.9995 0.2811; 0.7175 0.2871 0.4968; 0.4954 0.1896 0.7636; 0.7895 0.0033 0.7073; 0.7042 0.7806 0.0007; 0.4999 0.7100 0.2842; 0.7817 0.4994 0.2106; 0.7896 0.7144 0.4966; 0.5095 0.7916 0.6930; 0.7122 0.4984 0.7794"}}, "notes_on_the_results": {"doubts": ["In PBEsol and the LDA the cell is polar, so its permittivity may be a frozen ferroelectric's, and far from that at room temperature."]}, "run_times": ["a search with the learned potential PET-MAD (39 atoms): 298 s on 16 vCPUs (AMD EPYC).", "PBEsol relaxation in VASP, 4 runs (39 atoms): 335 to 679 s each on 32 vCPUs (AMD EPYC, Intel Xeon).", "PBEsol forces on displaced atoms in VASP, 13 runs (39 atoms): 1,235 to 2,671 s each on 32 vCPUs (AMD EPYC, Intel Xeon).", "r²SCAN+rVV10 relaxation in VASP (39 atoms): 955 s on 32 vCPUs (AMD EPYC).", "PBEsol permittivity and Born charges by perturbation theory in VASP, 2 runs (39 atoms): 1,101 to 1,739 s each on 32 vCPUs (AMD EPYC, Intel Xeon).", "r²SCAN+rVV10 forces on displaced atoms in VASP, 8 runs (39 atoms): 909 to 1,476 s each on 32 vCPUs (AMD EPYC, Intel Xeon).", "r²SCAN+rVV10 relaxation under constant forces in VASP, 2 runs (39 atoms): 874 to 1,770 s each on 32 vCPUs (AMD EPYC).", "r²SCAN+rVV10 levels on a fine mesh in VASP (39 atoms): 630 s on 32 vCPUs (AMD EPYC).", "PBEsol relaxation under constant forces in VASP, 2 runs (39 atoms): 412 to 463 s each on 32 vCPUs (AMD EPYC, Intel Xeon).", "PBEsol levels on a fine mesh in VASP, 2 runs (39 atoms): 307 to 941 s each on 32 vCPUs (AMD EPYC, Intel Xeon).", "LDA relaxation in VASP (39 atoms): 840 s on 32 vCPUs (Intel Xeon).", "LDA forces on displaced atoms in VASP, 5 runs (39 atoms): 151 to 1,516 s each on 32 vCPUs (AMD EPYC, Intel Xeon).", "LDA permittivity and Born charges by perturbation theory in VASP (39 atoms): 826 s on 32 vCPUs (AMD EPYC).", "LDA relaxation under constant forces in VASP, 2 runs (39 atoms): 280 to 424 s each on 32 vCPUs (AMD EPYC, Intel Xeon).", "LDA levels on a fine mesh in VASP (39 atoms): 409 s on 32 vCPUs (Intel Xeon).", "HSE06 single point in VASP (39 atoms): 825 s on 32 vCPUs (Intel Xeon).", "dielectric-dependent hybrid single point in VASP (39 atoms): 1,055 s on 32 vCPUs (Intel Xeon)."]}